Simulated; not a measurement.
{"formula": "Sr11InSb9", "space_group": "Iba2", "property": "electric field gradients and quadrupole couplings", "method": {"name": "r²SCAN+rVV10", "program": "dft", "known_error": "In our tests on 74 crystals, 83 quadrupole couplings of various elements lay typically 10% from the measured ones, and within 25% four times in five, though small ones can be far off."}, "notes": ["The gradients are for atoms at rest. Vzz is the tensor's principal value of largest size. A coupling is the size of eQVzz/h, for the isotope's tabulated quadrupole moment Q (Stone, IAEA, INDC(NDS)-0833, 2021). A site's number counts its element's sites in the structure's order.", "Spin–orbit coupling is left out, which can move the gradients at and beside In and Sb. In our tests it moved some heavy elements' by next to nothing, and Bi's in Bi₂Se₃ by over half.", "The remaining notes are on the crystal's structure and ground state.", "Without spin–orbit coupling, a narrow gap in r²SCAN+rVV10 of a compound of Sb, Te, Hg or Tl can be too wide as well as too narrow."], "caution": "Some of these results are doubtful; see the notes after them.", "structure": {"cell": {"a": 12.423, "b": 13.13, "c": 17.573}, "sites": [["Sr", "4a", 0, 0, 0], ["Sr", "8c", 0.0734, 0.2777, 0.0219], ["Sr", "8c", 0.0902, 0.2727, 0.3381], ["Sr", "8c", 0.1589, 0.1739, 0.6797], ["Sr", "8c", 0.1835, 0.4464, 0.5514], ["Sr", "8c", 0.1855, 0.442, 0.8098], ["In", "4a", 0, 0, 0.2862], ["Sb", "4b", 0, 0.5, 0.4286], ["Sb", "8c", 0.0339, 0.396, 0.1828], ["Sb", "8c", 0.1291, 0.1164, 0.1767], ["Sb", "8c", 0.1464, 0.1385, 0.8684], ["Sb", "8c", 0.1766, 0.1782, 0.4974]], "relaxed_in": "r²SCAN+rVV10", "starting_structure": "a measured one from the Crystallography Open Database"}, "values": {"sites": {"Sr1": {"Vzz_1e21_V_per_m2": -9.18, "asymmetry": 0.17, "isotope": "87Sr", "quadrupole_coupling_size_MHz": 67.7, "highest_NQR_line_MHz": 11.3}, "Sr2": {"Vzz_1e21_V_per_m2": 4.38, "asymmetry": 0.69, "isotope": "87Sr", "quadrupole_coupling_size_MHz": 32.3, "highest_NQR_line_MHz": 5.18}, "Sr3": {"Vzz_1e21_V_per_m2": -6.08, "asymmetry": 0.34, "isotope": "87Sr", "quadrupole_coupling_size_MHz": 44.8, "highest_NQR_line_MHz": 7.4}, "Sr4": {"Vzz_1e21_V_per_m2": -6.84, "asymmetry": 0.15, "isotope": "87Sr", "quadrupole_coupling_size_MHz": 50.5, "highest_NQR_line_MHz": 8.4}, "Sr5": {"Vzz_1e21_V_per_m2": -5.75, "asymmetry": 0.55, "isotope": "87Sr", "quadrupole_coupling_size_MHz": 42.4, "highest_NQR_line_MHz": 6.89}, "Sr6": {"Vzz_1e21_V_per_m2": -6.69, "asymmetry": 0.58, "isotope": "87Sr", "quadrupole_coupling_size_MHz": 49.3, "highest_NQR_line_MHz": 8.0}, "In": {"Vzz_1e21_V_per_m2": -5.49, "asymmetry": 0.72, "isotope": "115In", "quadrupole_coupling_size_MHz": 102, "highest_NQR_line_MHz": 16.3}, "Sb1": {"Vzz_1e21_V_per_m2": 10.5, "asymmetry": 0.04, "Vzz_axis": "at 79° to its shortest bond (to Sr)", "isotope": "121Sb", "quadrupole_coupling_size_MHz": 138, "highest_NQR_line_MHz": 41.4}, "Sb2": {"Vzz_1e21_V_per_m2": 34.0, "asymmetry": 0.62, "Vzz_axis": "towards a neighbouring Sb", "isotope": "121Sb", "quadrupole_coupling_size_MHz": 447, "highest_NQR_line_MHz": 126}, "Sb3": {"Vzz_1e21_V_per_m2": 17.5, "asymmetry": 0.39, "Vzz_axis": "towards a neighbouring In", "isotope": "121Sb", "quadrupole_coupling_size_MHz": 230, "highest_NQR_line_MHz": 67.0}, "Sb4": {"Vzz_1e21_V_per_m2": 29.7, "asymmetry": 0.28, "Vzz_axis": "towards a neighbouring In", "isotope": "121Sb", "quadrupole_coupling_size_MHz": 389, "highest_NQR_line_MHz": 115}, "Sb5": {"Vzz_1e21_V_per_m2": 8.32, "asymmetry": 0.91, "Vzz_axis": "at 84° to its shortest bond (to Sr)", "isotope": "121Sb", "quadrupole_coupling_size_MHz": 109, "highest_NQR_line_MHz": 29.3}}}, "ground_state": {"method": "r²SCAN+rVV10", "program": "dft", "energy_above_hull_meV_per_atom": 0, "magnetic_order": "none"}, "notes_on_the_results": {"notes": ["By Löwdin's projections, Sb2's p orbital along the axis of Vzz holds 0.97 electrons, and the two across it 1.39 each on average; Sb3's p orbital along the axis of Vzz holds 1.14 electrons, and the two across it 1.37 each on average; Sb4's p orbital along the axis of Vzz holds 1.04 electrons, and the two across it 1.38 each on average. These counts move charge from anions to cations, so they compare only between sites with like neighbours, and to about 0.03 electron. In our tests such counts followed large changes of a gradient, but not always those of about 10%.", "Where the asymmetry is near 1, Vzz's sign and axis say little."]}, "run_times": {"this_property": ["r²SCAN+rVV10 single point with electric field gradients (42 atoms, 3×3×3 k-mesh): 62 s on 16 vCPUs (AMD EPYC).", "r²SCAN+rVV10 single point (42 atoms, 3×3×3 k-mesh): 82 s on 16 vCPUs (AMD EPYC).", "Together these used 38 vCPU-minutes."]}}